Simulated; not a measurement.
{"material": "Ce(111) on YOF(0001) (rhombohedral oxyfluoride structure)", "family": "metal films on oxides and halides", "design": {"metal": "Ce(111)", "substrate": "YOF(0001)"}, "method": "The DFT code. r²SCAN+rVV10 with PAW at 450 eV, with spin where the film is Fe, Co, Ni or Cr. A film of four planes (six for Ga, Sb and Bi) is strained to share a cell with the ceramic's slab, usually of up to 140 atoms. PET-MAD picks the best of 16 placings, and DFT relaxes the ceramic's upper half and the film's two nearest planes, with the rest of the film rigid. Barriers use the bulk's HSE06 band edges. Each material's crystal, surface energy and band edges were calculated once beforehand, and aren't among a design's timed runs.", "check_against_measurements": {"summary": "The work of adhesion was compared with published wetting, mostly read at second hand (Harding 1970, Ogino 1973, Li 1992, Gladkikh 2015, and others). Nearly all is of liquid drops, whose works were divided by 0.78, the median ratio of the liquids' measured tensions to the calculated surface energies. On 46 pairs, changes were 0.73 J/m² off, against 0.84 for predicting none, but changes of substrate alone were no better than predicting none, and Fe, Co and Ni on silica came out about 1 J/m² too low. So the least change is supported only for a change of metal. A single contact angle, fitted to all pairs, does better, at 0.60. Pairs that reacted in the laboratory were left out, though some are allowed here, such as Ti on MgO. The angle was not scored, and the height and the barrier are unchecked. Three pairs that were found later, on Y₂O₃ and BaTiO₃, were missed by 0.4 to 0.6 J/m², and leave those figures nearly as they are. Only 16 of the listed crystals were compared, so the rest are unchecked, as are films of Sb, Bi and compounds.", "properties": {"work of adhesion": {"bar": "missed, with an error in a change of 0.73 J/m² where at most 0.45 was allowed, and 73% of signs right where 80% were needed", "least_change_taken_as_resolved": "0.8 J/m²"}}, "failed": {"a work of adhesion's change between two substrates": "an error in a change of 0.68 J/m², against a bar of 0.45 and 0.60 for predicting no change"}}, "no_result": "A structure did not settle.", "run_times": ["search of a film's placings with PET-MAD (120 atoms): 138 s on 16 vCPUs (AMD EPYC).", "r²SCAN+rVV10 relaxation of a slab, 8 runs (36 to 120 atoms): 993 to 6,735 s each on 16 vCPUs (AMD EPYC, Intel Xeon).", "r²SCAN+rVV10 relaxation of a slab (84 atoms): 65 s on 16 vCPUs (Intel Xeon)."]}